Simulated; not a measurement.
{"material": "amorphous ZnSnO₃", "defect": "B in place of Zn", "method": "These results are calculated by density functional theory, in the hybrid HSE06 unless a key names another functional. The film is modelled by 6 periodic cells, with no surface, which were chosen from 8 for a low energy and a wide gap. First the learned potential PET-MAD-S 1.6 quenched them from the melt at about 60 K/ps, with springs to keep hot anions from pairing. r²SCAN then aged each by keeping whichever of over 100 local disturbances lowered it, and r²SCAN+rVV10 relaxed it to zero stress. Plain r²SCAN then relaxed its atoms once more. Each site is a random Zn atom of a cell. The film only relaxes about the defect, and isn't melted or annealed with it, so an impurity that was there during growth may be bonded otherwise. Our plane-wave PAW DFT code relaxed each charge at fixed volume and spin, first in r²SCAN (500 eV) from distorted starts and from the neighbouring charges' structures, and then in HSE06 (450 eV) from the best of those, at the k-point (¼, ¼, ¼), with Γ too for the band edges. Spin–orbit coupling and zero-point motion are left out. Charged cells have Kumagai and Oba's correction, and vertical levels that of Gake et al., both in our own code, with the film's dielectric constants from perturbation theory in r²SCAN, at Γ in one to three of its cells.", "known_error": "In our tests, mostly on vacancies, H and main-group guests in oxides and nitrides, a site's thermodynamic level in HSE06 moved by 0.05 eV in VASP at the same structures (root mean square), by 0.2 in a cell four times as large, and by 0.2 with 60% more starts, which moved a mean of six sites by 0.1. Most hardly moved, and a few by 1 eV or more. Those starts moved HSE06's vertical levels by 0.4 eV, and formation energies in both HSE06 and r²SCAN by 0.2, apart from two sites in Si₃N₄. Where we compared them, HSE06's gaps of such cells lay from about 1.5 eV under measured ones (SiO₂ and AlN) to about 1 over (Nb₂O₅), so whether a level near an edge is in a real film's gap isn't settled.", "check_against_measurements": "In HSE06, eleven vertical levels in amorphous oxides were 0.9 eV from measured absorption, photoemission and detrapping energies (root mean square), which misses our bar of 0.6, though an absorption also has the attraction that these leave out. The error in a change was 1.2 eV, against 2.1 for predicting none. HSE06's thermodynamic levels in two silicate glasses failed against redox potentials in melts: under 80% of pairs were in order, and changes were worse than predicting none. A melt compensates each charge and these cells don't, and the errors follow the defect's charge, by about 1 eV for each unit.", "definitions": "A level is the Fermi level at which two relaxed charges are equal in energy, whatever barrier lies between them. A vertical level keeps the atoms of its first charge, and has no attraction between electron and hole. Each method's edges are its own highest filled and lowest empty levels of the same cell with nothing added. They can be tail states, and they and the film's own traps can lie on the miscoordinated atoms that a fast quench leaves. U is the level at which a charge gains an electron less that at which it loses one. It is given only at sites where every carrier is on or beside the defect, and the spin on the B changes in both steps with no bond between anions made or broken, so its mean needn't be the difference of the mean levels. A carrier counts as spread if under about half of it lies in a sphere of 15 atoms' volume. So small a cell can't hold a shallow, hydrogen-like state. A state with no unpaired electron is spin-restricted. Each method has its own state of each charge, which is the lowest that it found, except that one with a spread carrier has to be 0.7 eV lower to count, and one with a carrier trapped elsewhere 0.5 eV. Charges that weren't tried can be lower, as the film itself can trap further carriers. A bond is any contact within 0.45 Å of the covalent radii's sum that no third atom bridges at over 80°. Formation energies have the Fermi level at the method's own valence edge, and exchange atoms with α-rhombohedral B and hcp Zn. They leave out what the glass itself gained, where undoing the defect shows a gain. If the B held all the change, its formal valence would be the charge plus 2. An atom's spin or share is that in its Voronoi cell.", "charges_tried": ["+1", "0"], "site": "6 of 6", "place_angstrom": [4.8, 6.81, 1.9], "bonds_of_the_Zn_that_was_there_in_r2scan": "O at 2.02, O at 2.04, O at 2.04, O at 2.08, O at 2.17 Å", "the_host_cells_atoms_by_number_of_bonds_in_r2scan": {"O": {"3": 43, "4": 20}, "Sn": {"5": 6, "6": 15}, "Zn": {"4": 16, "5": 5}}, "structure_before_relaxing_made_from_the_r2scan_host": {"lattice_angstrom": [[10.931, -0.06, -0.038], [-0.057, 10.764, -0.009], [-0.039, -0.009, 11.216]], "positions_angstrom": {"O1": [8.85, 0.82, 0.41], "O2": [0.03, 9.98, 2.48], "O3": [3.78, 0.92, 6.0], "O4": [9.13, 6.54, 5.35], "O5": [6.94, 2.47, 2.72], "O6": [0.09, 7.4, 3.5], "O7": [7.5, 9.18, 10.05], "O8": [3.66, 3.14, 4.32], "O9": [6.67, 7.82, 4.94], "O10": [1.49, 5.23, 7.82], "O11": [2.49, 6.38, 4.69], "O12": [9.9, 8.09, 0.79], "O13": [5.19, 1.1, 9.05], "O14": [1.04, 8.43, 9.97], "O15": [1.39, 2.72, 6.97], "O16": [0.16, 9.62, 6.33], "O17": [8.4, 1.33, 8.66], "O18": [10.15, 7.43, 7.9], "O19": [6.67, 2.05, 6.4], "O20": [10.23, 5.59, 9.91], "O21": [7.55, 6.45, 10.49], "O22": [5.57, 5.61, 3.37], "O23": [9.93, 2.51, 2.31], "O24": [7.69, 4.59, 1.11], "O25": [5.06, 8.12, 0.39], "O26": [9.46, 3.15, 10.82], "O27": [7.79, 9.44, 2.19], "O28": [5.07, 5.14, 11.92], "O29": [5.25, 8.93, 8.5], "O30": [4.6, 8.67, 2.99], "O31": [5.09, 5.97, 9.47], "O32": [0.3, 4.28, 4.61], "O33": [3.5, 3.14, 10.13], "O34": [3.05, 5.8, 2.16], "O35": [7.09, 6.81, 7.83], "O36": [1.99, 7.91, 7.73], "O37": [4.65, 6.7, 6.61], "O38": [9.16, 1.73, 5.3], "O39": [0.8, 2.66, 9.71], "O40": [2.32, 9.14, 4.65], "O41": [3.38, 0.27, -0.01], "O42": [0.52, 0.4, 0.07], "O43": [6.07, 10.71, 4.37], "O44": [2.33, 0.14, 8.51], "O45": [4.39, 9.18, 6.18], "O46": [8.46, 4.35, 4.12], "O47": [1.25, 1.35, 3.98], "O48": [6.56, 2.66, 10.96], "O49": [4.16, 3.8, 7.36], "O50": [7.84, 9.45, 6.82], "O51": [10.45, 5.29, 1.55], "O52": [6.58, 4.74, 5.91], "O53": [3.79, 0.43, 2.8], "O54": [4.28, 2.77, 1.44], "O55": [10.21, 10.38, 8.95], "O56": [8.44, 6.71, 2.8], "O57": [9.21, 9.49, 4.53], "O58": [6.89, 4.1, 8.69], "O59": [9.34, 4.28, 7.21], "O60": [1.84, 5.34, 10.55], "O61": [5.78, 0.16, 0.94], "O62": [2.3, 8.64, 1.45], "O63": [1.64, 3.3, 1.23], "Sn64": [4.01, 10.29, 4.56], "Sn65": [5.57, 5.25, 7.63], "Sn66": [2.43, 3.54, 8.43], "Sn67": [6.09, 7.77, 9.91], "Sn68": [9.93, 1.39, 9.9], "Sn69": [8.26, 2.65, 1.21], "Sn70": [8.15, 3.34, 5.93], "Sn71": [9.49, 8.31, 6.16], "Sn72": [0.61, 9.2, 0.56], "Sn73": [0.19, 4.24, 11.27], "Sn74": [0.83, 6.62, 9.08], "Sn75": [0.87, 9.58, 8.2], "Sn76": [7.26, 6.0, 4.41], "Sn77": [6.1, 8.25, 6.81], "Sn78": [6.52, 4.71, 10.6], "Sn79": [9.45, 8.53, 2.76], "Sn80": [2.96, 7.67, 6.04], "Sn81": [4.05, 9.67, 1.27], "Sn82": [3.22, 4.43, 0.62], "Sn83": [4.84, 1.62, 10.95], "Sn84": [10.13, 5.52, 3.56], "Zn85": [8.95, 6.29, 0.67], "Zn86": [6.49, 8.99, 3.42], "Zn87": [2.28, 2.12, 5.45], "Zn88": [10.54, 2.41, 4.13], "Zn89": [4.13, 10.63, 7.94], "Zn90": [0.66, 10.25, 4.46], "Zn91": [6.7, 2.13, 8.45], "Zn92": [7.51, 10.12, 0.45], "Zn93": [8.22, 10.15, 8.62], "Zn94": [5.88, 4.02, 2.28], "Zn95": [1.99, 7.36, 3.0], "Zn96": [-0.34, 0.94, 1.79], "Zn97": [8.82, 5.83, 8.37], "Zn98": [3.6, 5.01, 3.98], "Zn99": [4.89, 2.59, 5.84], "Zn100": [5.79, 1.03, 2.75], "Zn101": [7.88, 0.27, 5.33], "Zn102": [1.96, 1.11, 10.2], "Zn103": [0.22, 4.29, 6.56], "Zn104": [2.72, 2.17, 2.69], "B105": [4.8, 6.81, 1.9]}}, "gap_in_hse06_ev": 2.66, "gap_in_r2scan_ev": 1.42, "levels": [{"charges": "+1/0", "above_valence_edge_in_hse06_ev": null, "below_conduction_edge_in_hse06_ev": null, "notes_on_hse06": ["Here there is no value, as a carrier is spread over the cell at charge 0."]}], "states_in_hse06": [{"charge": "+1", "unpaired_electrons": 0, "lowest_of_the_charges_tried_at_fermi_levels": "throughout the gap", "formation_energy_in_r2scan_ev": -2.5, "correction_included_in_hse06_ev": 0.05, "bonds_of_the_added_B": "O at 1.37, O at 1.38, O at 1.42 Å", "unpaired_electrons_tried_in_either_method": [0], "starts": {"HSE06": 1, "r²SCAN": 6}, "largest_force_ev_per_angstrom": 0.034, "relaxed_positions_of_atoms_that_moved_over_0.15_angstrom": {"O5": [7.07, 2.29, 2.63], "O6": [0.14, 7.39, 3.35], "O11": [2.65, 6.48, 4.49], "O12": [9.75, 8.22, 0.75], "O16": [0.03, 9.67, 6.5], "O22": [5.65, 5.4, 3.44], "O25": [4.9, 7.84, 0.41], "O27": [7.69, 9.51, 2.31], "O28": [5.07, 5.4, 11.83], "O30": [4.47, 8.83, 3.06], "O34": [3.25, 6.3, 1.48], "O42": [0.57, 0.53, 0.14], "O47": [1.07, 1.32, 4.04], "O53": [3.58, 0.49, 2.8], "O54": [4.43, 2.94, 1.38], "O55": [10.23, 10.29, 9.18], "O57": [9.38, 9.44, 4.55], "O60": [1.92, 5.19, 10.32], "O62": [2.2, 8.8, 1.36], "O63": [1.72, 3.46, 1.28], "Sn72": [0.48, 9.3, 0.5], "Sn81": [3.94, 9.77, 1.36], "Sn82": [3.28, 4.39, 0.48], "Zn86": [6.34, 8.77, 3.42], "Zn88": [10.4, 2.46, 4.15], "Zn90": [0.49, 10.24, 4.57], "Zn92": [7.62, 10.0, 0.45], "Zn94": [6.0, 3.88, 2.35], "Zn95": [2.09, 7.59, 2.95], "Zn96": [0.32, 1.13, 2.06], "Zn98": [3.95, 5.13, 4.31], "Zn100": [6.58, 0.52, 2.71], "Zn101": [7.68, 0.39, 5.59], "Zn104": [3.09, 2.35, 2.76], "B105": [4.43, 6.63, 0.88]}}, {"charge": "0", "unpaired_electrons": 1, "carriers": "some spread over the cell", "bonds_of_the_added_B": "O at 1.36, O at 1.38, O at 1.42 Å", "atoms_with_most_spin": [{"atom": "Sn66", "spin": 0.04, "from_the_added_atom_angstrom": 5.2, "bonds": "O at 1.97, O at 2.02, O at 2.06, O at 2.08, O at 2.25 Å"}], "unpaired_electrons_tried_in_either_method": [1], "starts": {"HSE06": 2, "r²SCAN": 11}, "largest_force_ev_per_angstrom": 0.017, "relaxed_positions_of_atoms_that_moved_over_0.15_angstrom": {"O1": [8.75, 0.81, 0.3], "O5": [7.06, 2.28, 2.64], "O11": [2.64, 6.47, 4.5], "O12": [9.74, 8.22, 0.76], "O16": [0.05, 9.65, 6.48], "O22": [5.65, 5.39, 3.44], "O25": [4.9, 7.84, 0.42], "O27": [7.69, 9.52, 2.31], "O28": [5.06, 5.41, 11.84], "O30": [4.47, 8.82, 3.06], "O34": [3.26, 6.31, 1.54], "O42": [0.56, 0.53, 0.14], "O47": [1.08, 1.33, 4.01], "O53": [3.6, 0.49, 2.79], "O54": [4.43, 2.94, 1.38], "O55": [10.23, 10.29, 9.16], "O57": [9.35, 9.44, 4.55], "O60": [1.88, 5.25, 10.42], "O62": [2.2, 8.8, 1.38], "O63": [1.72, 3.43, 1.3], "Sn72": [0.48, 9.3, 0.51], "Sn81": [3.94, 9.76, 1.36], "Zn86": [6.34, 8.76, 3.43], "Zn90": [0.5, 10.24, 4.56], "Zn92": [7.62, 9.99, 0.44], "Zn94": [5.99, 3.87, 2.35], "Zn95": [2.09, 7.59, 2.96], "Zn96": [0.32, 1.14, 2.05], "Zn98": [3.93, 5.12, 4.29], "Zn100": [6.56, 0.51, 2.7], "Zn101": [7.7, 0.37, 5.57], "Zn104": [3.04, 2.34, 2.74], "B105": [4.43, 6.63, 0.91]}}]}